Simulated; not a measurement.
{"formula": "AgCuZnSiTe4", "space_group": "I-4", "property": "point defect", "of": {"defect": "interstitial H"}, "method": {"name": "HSE06 supercell at one k-point, with the atoms held where r²SCAN+rVV10 left them after a search in PBEsol, and corrected for its size", "program": "VASP 6.6.1, with our DFT code for the band gap and the permittivities, our DFT code for the step to the valence-band top, and pydefect 0.10.1 for the correction", "known_error": "Hydrogen's levels were 0.09 eV from measured ones on average in eight semiconductors. Any check of this hybrid's levels against measurement, here or in the notes, used r²SCAN's step from the supercell's highest filled level to the valence-band top. None was repeated with the hybrid's own step, which is used here. That step is calculated in our DFT code, and is taken to be the same in VASP."}, "notes": ["Charges from +1 to −1 were calculated, in a supercell of 48 atoms whose images lie 11.3 Å apart. There, at one mean-value k-point, away from Γ, VASP relaxed eleven defect structures with PBEsol, and then, with r²SCAN+rVV10, the best at each charge that the defect held. A relaxation stops, often at its first step in the second functional, once it is predicted to gain under 4 meV more in the first or 8 meV in the second, and that gain is counted. One that runs out of steps may have up to 50 meV left. The size correction (after Kumagai and Oba) uses a static permittivity of 11.1 to 11.9 by axis, from our DFT code's perturbation theory with r²SCAN. That functional gives this crystal a direct gap of only 0.48 eV, so the permittivity is a rough one, from a coarse k-mesh that avoids the points of high symmetry.", "Only its likeliest places were calculated, so a lower one may have been missed. Only the nearest neighbours are listed, so longer bonds may be left out.", "The remaining notes are on the crystal's structure and ground state.", "The ground state's two gaps alone don't show whether spin–orbit coupling has inverted the bands.", "r²SCAN+rVV10 puts Cu's and Ag's filled d levels too high, so such a compound's gap is typically 0.6 to 1.1 eV too narrow, and can close.", "With spin–orbit coupling a gap in r²SCAN+rVV10 is usually too narrow, unless the bands are inverted, so it needn't be nearer the real one than the gap without."], "structure": {"cell": {"a": 6.038, "c": 12.176}, "sites": [["Ag", "2a", 0, 0, 0], ["Cu", "2b", 0, 0, 0.5], ["Zn", "2c", 0, 0.5, 0.25], ["Si", "2d", 0, 0.5, 0.75], ["Te", "8g", 0.228, 0.2461, 0.6266]], "relaxed_in": "r²SCAN+rVV10", "starting_structure": "a calculated one from the Open Quantum Materials Database"}, "values": {"host_band_gap_eV": 0.98, "stable_charges": [1, -1], "transition_levels": [{"charges": "+1/-1", "above_valence_band_eV": 0.27, "below_conduction_band_eV": 0.71}]}, "ground_state": {"method": "r²SCAN+rVV10", "program": "our DFT code", "energy_above_hull_meV_per_atom": 28, "magnetic_order": "none"}, "notes_on_the_results": {"notes": ["VASP then ran HSE06 on three of the defect's structures and on the perfect cell, with the atoms held. Those are the states that were stable in r²SCAN or might become so, and the hybrid hasn't tested any other charge. The valence-band top is the perfect cell's highest level, moved by HSE06's own step from its k-point to the true top, and the gap of 1.0 eV is HSE06's by our DFT code. These values leave out spin–orbit coupling, which narrows the ground state's gap by 0.17 eV. The step from the perfect cell's highest filled level to the valence-band top is 0.35 eV, by two HSE06 runs in our DFT code on r²SCAN+rVV10's structures: the perfect supercell at its one k-point, and the crystal's own cell on a k-mesh. Having only one k-point shifts that level, usually downwards through the exact exchange, and counting the step from it cancels that error.", "As the Fermi level rises through the gap, the defect's charge goes from +1 to −1. (+1/−1) lies 0.27 eV above the valence-band top and 0.71 eV below the conduction-band bottom. It takes more than one electron at once (negative U), and there the charge 0 lies 0.23 eV higher by a hydrogen-like estimate.", "Counting from the valence-band top, the study from r²SCAN+rVV10's energies, in the same gap, has (+1/−1) at 0.26 eV.", "At a charge of +1, it has 1 Cu at 1.61 Å. At a charge of −1, it has 1 Si at 1.47 Å, and one Si atom has moved 0.8 Å towards it."]}, "run_times": {"this_property": ["Our DFT code, r²SCAN single point, 2 runs (8 atoms): 7 s (4×4×4 k-mesh) and 31 s (200 k-points) on 4 vCPUs (Intel Xeon).", "Our DFT code, r²SCAN single point with band energies, 3 runs (8 atoms): from 6 s (5×5×5 k-mesh, bands at 3 k-points) to 46 s (5×5×5 k-mesh, bands at 97 k-points) on 4 vCPUs, summing to 63 s.", "Our DFT code, HSE06 single point with band energies (8 atoms, 75 k-points, bands at 2 k-points): 2.1 min on 16 vCPUs (AMD EPYC).", "Our DFT code, HSE06 single point (8 atoms, 75 k-points): 58 s on 16 vCPUs (AMD EPYC).", "Our DFT code, r²SCAN DFPT permittivity and Born charges with their ground state (8 atoms, 4×4×4 k-mesh): 3.7 min on 16 vCPUs (AMD EPYC).", "Our DFT code, r²SCAN DFPT Γ-point phonons with their ground state (8 atoms, 4×4×4 k-mesh): 13 min on 16 vCPUs (AMD EPYC).", "pydefect, finite-size charge corrections, 13 runs: 2 to 3 s each on 4 vCPUs (AMD EPYC), summing to 27 s.", "Our DFT code, HSE06 single point of the perfect supercell for the step to the valence-band top (48 atoms, 1 k-point): 16 s on 16 vCPUs (Intel Xeon).", "Our DFT code, HSE06 single point with band edges for the step to the valence-band top (8 atoms, 100 k-points): 26 s on 16 vCPUs (Intel Xeon).", "Its runs, timed or not, include those on the perfect crystal, and the semilocal search for the defect's structures."]}}